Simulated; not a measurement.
{"formula": "SrC2", "space_group": "C2/c", "property": "band gap", "method": {"name": "HSE06, without phonons or spin–orbit coupling, but for the values that name the coupling", "program": "dft", "known_error": "In our tests on 150 semiconductors to which it gave 1 to 4 eV, HSE06 missed the measured gap by 0.3 eV on average, and was up to about 1 eV too narrow in ionic ones."}, "notes": ["HSE06's band edges were sought on its k-mesh, at points where the ground state's bands lie at or near their edges, and where its own levels pointed to a narrower gap. So a place that symmetry doesn't fix is usually taken from those bands, and is only rough.", "Coordinates of k are in the reciprocal axes of the conventional cell."], "values": {"band_gap_eV": 3.48, "gap_type": "indirect", "valence_top_at": "near k = (0, 0.4, 0)", "conduction_bottom_at": "zone-boundary point k = (1, 0, 0)", "least_direct_gap_eV": 3.82, "least_direct_gap_at": "zone-boundary point k = (1, 0, 0)", "band_gap_with_spin_orbit_eV": 3.48}, "structure": {"cell": {"a": 7.04, "b": 4.455, "c": 7.717, "beta": 107.29}, "sites": [["Sr", "4e", 0, 0.1796, 0.25], ["C", "8f", 0.2218, 0.3543, 0.9439]], "relaxed_in": "r²SCAN", "starting_structure": "a calculated one from the Materials Project"}, "ground_state": {"method": "r²SCAN", "program": "dft", "energy_above_hull_meV_per_atom": 0, "band_gap_eV": 2.53, "magnetic_order": "none"}, "notes_on_the_results": {"notes": ["Spin–orbit coupling doesn't change the gap in r²SCAN on this structure, and so is taken not to change HSE06's."]}, "run_times": {"this_property": ["HSE06 single point with band energies (6 atoms, 75 k-points, bands at 2 k-points): 19 s on 16 vCPUs (AMD EPYC).", "r²SCAN+SOC single point with band energies (6 atoms, 72 k-points, with a search for the band edges): 44 s on 16 vCPUs (AMD EPYC).", "Together these used 17 vCPU-minutes.", "Of these, the runs added for a study of the band edges with spin–orbit coupling used 12 vCPU-minutes."]}}